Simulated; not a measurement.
{"formula": "Li2AgF4", "space_group": "C2/c", "property": "orbital make-up of the electronic states", "method": {"name": "r²SCAN, with Löwdin's projections of the states", "program": "our DFT code", "known_error": "In our tests on 61 crystals, our DFT code and VASP agreed within 0.05 eV on a centre and 1 point on a share nine times in ten, but another choice of orbitals often changes a share by 10 to 60% of itself, and typically moves a centre by 0.1 eV, or by 0.3 for an early metal's d and 0.7 for a metal's p."}, "notes": ["Our DFT code projects the states on free atoms' orbitals, made orthogonal by Löwdin's method, and our own script averages over energy, so counts and shares are approximate.", "A shell's centre is the mean energy of the middle 80% of its filled states, over all its element's atoms, and its marks are the means around their 10% and 90% points. Its count includes its share of the bonds, so a formally empty shell has one too.", "What a shell has below the lowest energy that is counted, as in the 2s bands of N, O and F, is left out, so its count can be short.", "Energies are from the valence-band top, and states are counted down to −12 eV. A shell may have gaps between its marks, so its centre is a mean and needn't be a level. Weight in a distant band can pull a mark far out, and the centre too.", "The shares of the highest filled and the lowest empty state are means over any states that are degenerate with them. Those within 0.3 eV can differ, since a flatter band nearby can outweigh that state.", "The rest of the states lies in shells that aren't named, such as most elements' outer s, or in no orbital, as between the atoms. Most metals' empty p shells aren't projected on, so their neighbours' counts and shares take in part of that weight.", "The remaining notes are on the crystal's structure and ground state.", "r²SCAN can choose the wrong magnetic order, or give one to a crystal that really has none."], "caution": "The crystal's structure or ground state is in some doubt; see the notes after the results.", "structure": {"cell": {"a": 11.107, "b": 5.766, "c": 4.976, "beta": 106.55}, "sites": [["Li", "4e", 0, 0.1275, 0.25], ["Li", "4e", 0, 0.6173, 0.25], ["Ag", "4c", 0.25, 0.25, 0], ["F", "8f", 0.1025, 0.3748, 0.1439], ["F", "8f", 0.1059, 0.123, 0.6622]], "relaxed_in": "r²SCAN", "starting_structure": "a calculated one from the Materials Project"}, "values": {"filled_shells": {"Ag 4d": {"electrons_per_atom": 9.3, "centre_eV": -2.44, "lower_mark_eV": -4.8, "upper_mark_eV": -0.8}, "F 2p": {"electrons_per_atom": 5.7, "centre_eV": -2.84, "lower_mark_eV": -4.6, "upper_mark_eV": -1.3}}, "shares_within_0.3_eV_of_the_valence_band_top_percent": {"F 2p": 53, "Ag 4d": 45, "the rest": 2}, "shares_within_0.3_eV_of_the_conduction_band_bottom_percent": {"Ag 4d": 58, "F 2p": 40, "the rest": 3}, "shares_of_the_highest_filled_state_percent": {"F 2p": 54, "Ag 4d": 44, "the rest": 2}, "shares_of_the_lowest_empty_state_percent": {"Ag 4d": 58, "F 2p": 39, "the rest": 3}}, "ground_state": {"method": "r²SCAN", "program": "our DFT code", "energy_above_hull_meV_per_atom": 33, "magnetic_order": "antiferromagnetic"}, "notes_on_the_results": {"notes": ["The remaining notes are on the crystal's structure and ground state.", "Without a U, the gap in r²SCAN of a compound with moments on an open d shell can be several times too narrow."]}, "run_times": {"this_property": ["Our DFT code, r²SCAN single point with density of states (28 atoms, 75 k-points, 720-point k-mesh for the density of states, spin-polarised): 2.7 min on 16 vCPUs (Intel Xeon)."]}}